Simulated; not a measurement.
{"formula": "Mn2IrGe", "space_group": "P4/mmm", "property": "magnetic ground state among collinear orders", "method": {"name": "r²SCAN", "program": "dft", "known_error": "On metals of V to Ni other than oxides and halides in our tests, it told rightly whether a magnet has a net moment or is an antiferromagnet in 82 of 96, made strong magnets' net moments 14% too large on average, and gave moments to 13 of 22 that have no magnetic order. Its competing phases and elements may have used any of our builds. Put on one zero, their energies agreed within 0.13 meV per atom in nine of ten, but about one magnetic run in fifty ended in another state."}, "notes": ["The moments are spins alone, and a site's is that within a sphere whose radius is about 0.4 of its atom's shortest bond.", "The values with spin–orbit coupling rest on a further run, with no atom moved and the spins started along c. All the others leave it out.", "Plain r²SCAN's moments in the antiferromagnetic metals that we tested were about right where the measured ones are large, but 1 to 2 μB too high where those are about 2 μB or less. Plain r²SCAN also gives moments, small or large, to many metals that have no magnetic order.", "r²SCAN's large moments on Mn made several metals' volumes over 5% too large in our tests."], "caution": "Some of these results are doubtful; see the notes after them.", "values": {"magnetic_order": "antiferromagnetic", "kind_of_order_is_decided_in_this_method": true, "net_moment_μB_per_formula_unit": 0.0, "site_moments_μB": {"Mn": [3.69, -3.69], "Ge": [0.06, -0.06, 0.0]}, "with_spin_orbit": {"sizes_of_spin_moments_μB": {"Mn": 3.68}}, "without_it_on_the_same_k_points": {"sizes_of_spin_moments_μB": {"Mn": 3.69}}, "list_of_orders": [{"order": "the ground state's order (spins opposed in half of the Mn–Mn pairs at 2.70 Å, half at 3.82 Å and none at 3.86 Å)", "energy_meV_per_magnetic_atom": -120}, {"order": "spins opposed in none of the Mn–Mn pairs at 2.70 Å, none at 3.82 Å and all at 3.86 Å", "energy_meV_per_magnetic_atom": -90}, {"order": "spins opposed in all of the Mn–Mn pairs at 2.70 Å, none at 3.82 Å and all at 3.86 Å", "energy_meV_per_magnetic_atom": -75}, {"order": "spins opposed in all of the Mn–Mn pairs at 2.70 Å, none at 3.82 Å and none at 3.86 Å", "energy_meV_per_magnetic_atom": -10.3}, {"order": "parallel spins", "energy_meV_per_magnetic_atom": 0}]}, "structure": {"cell": {"a": 3.827, "c": 3.843}, "sites": [["Mn", "2e", 0, 0.5, 0.5], ["Ir", "1a", 0, 0, 0], ["Ge", "1c", 0.5, 0.5, 0]], "relaxed_in": "r²SCAN", "starting_structure": "a calculated one from the Alexandria database"}, "ground_state": {"method": "r²SCAN", "program": "dft", "energy_above_hull_meV_per_atom": 17}, "notes_on_the_results": {"notes": ["By their coarse meshes of k-points, the list's energies can be several meV off.", "Spins are opposed in half of the Mn–Mn pairs at 2.71 Å and in half at 3.83 Å.", "This is the lowest state found from nine collinear starts. The list's distances and energies, per Mn, are from rougher runs with fewer k-points, on the structure relaxed from parallel spins. With the two compared states relaxed and with the full k-points, this state lies 120 meV per Mn below parallel spins. The list leaves out further states, from −9.7 up.", "In its magnetic order, a distortion shifts atoms by up to 0.02 Å, which is averaged out in the structure that is given."]}}